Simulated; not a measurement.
{"formula": "C26H20CoN10S2", "space_group": "C2/m", "property": "refractive index and optical absorption", "method": {"name": "r²SCAN+rVV10 by independent particles, moved to HSE06's gap, without excitons, local fields, phonons or spin–orbit coupling", "program": "dft", "known_error": "We have no test on magnets, and in our tests on 54 other crystals with direct gaps over 1.2 eV, it missed the refractive index measured below the gap by 3% on average."}, "notes": ["HSE06 can open a false gap in a magnetic chalcogenide, pnictide or intermetallic compound of V, Cr, Fe, Co or Ni that is really a metal, or make a real gap far too wide: in one of our tests three times the measured one.", "The onsets share the error of HSE06's gap. In our tests on 44 magnetic insulators of 3d metals, HSE06 missed the measured gap, mostly an edge of absorption, by 0.7 eV on average, and was usually too wide.", "The remaining notes are on the crystal's structure and ground state.", "Without a U, the gap in r²SCAN+rVV10 of a compound with moments on an open d shell can be several times too narrow.", "r²SCAN+rVV10 can choose the wrong magnetic order, or give one to a crystal that really has none."], "caution": "Some of these results are doubtful; see the notes after them.", "values": {"refractive_index_at_long_wavelengths": 1.77, "electronic_permittivity": 3.14, "refractive_index_at_589_nm": 1.8, "refractive_index_at_589_nm_by_polarisation": {"perpendicular to the bc plane": 1.66, "along b": 1.78, "along c": 1.96}, "birefringence_at_long_wavelengths": 0.274, "birefringence_at_589_nm": 0.295, "abbe_number": 33, "onset_of_direct_absorption_at_1_per_μm_eV": 4.36, "onset_above_band_gap_eV": 0.74, "onset_of_direct_absorption_at_10_per_μm_eV": 4.65, "direct_absorption_at_589_nm_per_μm": 0, "efficiency_of_an_ideal_solar_cell_0.5_μm_thick_by_direct_absorption_percent": 0.0}, "structure": {"cell": {"a": 7.118, "b": 17.105, "c": 10.418, "beta": 107.76}, "sites": [["Co", "2a", 0, 0, 0], ["C", "4h", 0, 0.1614, 0.5], ["C", "4h", 0, 0.3246, 0.5], ["C", "4i", 0.2151, 0, 0.7651], ["C", "8j", 0.074, 0.283, 0.6192], ["C", "8j", 0.0778, 0.2017, 0.6201], ["C", "8j", 0.1109, 0.3052, 0.8611], ["C", "8j", 0.2098, 0.3594, 0.953], ["C", "8j", 0.2347, 0.1116, 0.2334], ["N", "4i", 0.1281, 0, 0.845], ["N", "8j", 0.1476, 0.3241, 0.7423], ["N", "8j", 0.1931, 0.0898, 0.1065], ["H", "4h", 0, 0.098, 0.5], ["H", "4h", 0, 0.3878, 0.5], ["H", "8j", 0.0182, 0.2564, 0.8673], ["H", "8j", 0.1433, 0.1701, 0.7132], ["H", "8j", 0.1812, 0.0845, 0.3089], ["H", "8j", 0.2153, 0.3666, 0.0567], ["S", "4i", 0.3336, 0, 0.6543]], "relaxed_in": "r²SCAN+rVV10", "starting_structure": "a measured one from the Crystallography Open Database"}, "ground_state": {"method": "r²SCAN+rVV10", "program": "dft", "energy_above_hull_meV_per_atom": 224, "magnetic_order": "antiferromagnetic", "kind_of_order_is_decided_in_this_method": false}, "notes_on_the_results": {"notes": ["Every transition is moved up by 2.10 eV, which makes the least direct gap 3.62 eV, as in HSE06. That is also its band gap.", "The transition across r²SCAN+rVV10's least direct gap is forbidden or nearly so: its Kane energy 2|p|²/m is under 0.01 eV. The first transition at that point whose mean Kane energy is 1 eV or more lies 2.77 eV higher.", "Direct absorption that is under 1 per μm, but can still matter in a thick piece, begins at the least direct gap of 3.62 eV.", "Some polarisation reaches 1 per μm at 4.35 eV, and at 4.52 eV all of them do, a spread of 0.18 eV. The first polarisation lies along b and the last at 10° from a, 90° apart. In between, the strongest absorption falls back to 1.9 per μm, at 4.47 eV.", "Up to 11 eV, the mean ε₂, smoothed, has peaks of 0.74 at 4.7 eV, 5.2 at 7.0 eV, 5.2 at 8.1 eV and 1.6 at 9.6 eV.", "The shift exceeds the gap that it corrects, so the strength of the absorption near the edge is uncertain. Where that absorption is strong, the index is uncertain too, even at long wavelengths. In a magnet one shift for all transitions is crude, and those within an ion's own shell, which colour many such crystals, are missing. Local fields would lower the index and the absorption most for light polarised perpendicular to its chains.", "The remaining notes are on the crystal's structure and ground state.", "Its volume ends 5% smaller than in the measured structure from which it began. The calculation leaves out thermal and zero-point expansion."]}, "run_times": {"this_property": ["HSE06 single point with band energies (118 atoms, 5 k-points, bands at 7 k-points, spin-polarised): 4.0 min on 32 vCPUs (AMD EPYC).", "r²SCAN+rVV10 single point with independent-particle optics, 2 runs (118 atoms, 40 k-points, spin-polarised): 7.2 min (1 k-point for the optics, 163 empty bands) and 1.8 h (298 empty bands) on 16 vCPUs (AMD EPYC).", "Together these used 33 vCPU-hours."]}}